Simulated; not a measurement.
{"formula": "GeP3", "space_group": "R-3m", "property": "phonon-limited electrical resistivity", "method": {"name": "Harmonic phonons and their coupling to the electrons by linear response in r²SCAN, without spin–orbit coupling, and then the Boltzmann equation, whose result our own script scales to the converged plasma energy", "program": "dft", "known_error": "In our tests it gave 0.35 to 1.6 times the measured resistivities of 37 compounds, and typically 0.85 times."}, "notes": ["The mesh of phonons stands for a supercell 16 Å wide. The electrons' smearing of 0.4 eV, with which the phonons were calculated, can hide a weak charge-density wave. For the sums over the Fermi surface, the phonons and their coupling were interpolated onto a much denser mesh.", "The resistivity that is given without an axis is the inverse of the conductivity's mean over directions, the mean free path is a mean too, and the plasma energy a root mean square.", "In our tests on 20 superconductors, λ in r²SCAN was typically 1.5 times the value inferred from experiment."], "caution": "Some of these results are doubtful; see the notes after them.", "values": {"resistivity_300K_microohm_cm": 21, "resistivity_by_axis_300K_microohm_cm": {"a": 29, "c": 14}, "resistivity_rise_300K_percent_per_K": 0.38, "resistivity_77K_microohm_cm": 3.0, "resistivity_of_8nm_wire_along_best_of_three_axes_300K_microohm_cm": 25, "current_weighted_mean_free_path_300K_nm": 12, "drude_lifetime_300K_fs": 12, "electronic_thermal_conductivity_by_wiedemann_franz_300K_W_per_m_K": 35, "plasma_energy_eV": 4.3, "plasma_energy_by_axis_eV": {"a": 3.9, "c": 5.2}, "root_mean_square_fermi_speed_1e6_m_per_s": 0.81, "states_of_both_spins_at_fermi_level_per_eV_per_atom": 0.2, "electron_phonon_coupling_lambda": 0.39, "transport_electron_phonon_coupling": 0.37, "phonon_energy_below_which_half_of_the_transport_coupling_lies_meV": 17, "phonon_energy_below_which_half_of_the_resistivity_at_77K_lies_meV": 13}, "structure": {"cell": {"a": 7.065, "c": 10.093}, "sites": [["Ge", "6c", 0, 0, 0.2362], ["P", "18h", 0.1589, 0.8411, 0.5526]], "relaxed_in": "r²SCAN", "starting_structure": "a measured one from the Crystallography Open Database"}, "ground_state": {"method": "r²SCAN", "program": "dft", "energy_above_hull_meV_per_atom": 50, "magnetic_order": "none"}, "notes_on_the_results": {"notes": ["In μΩ cm, the resistivity is 1207 times the transport coupling, λ_tr, over the square of the plasma energy in eV, times 0.93 for how fully 300 K excites the phonons, and times 0.96 for the rest: the current favours the states that scatter least, and the bands change within kT of the Fermi level. The rise with temperature and the value at 77 K are by Ziman's formula, which at 77 K lay 10 to 80% above the full Boltzmann equation in our tests.", "The wire is a square one along c, the best of three directions at right angles, whose walls scatter every electron diffusely. Wires in other directions may differ: in our two tests on cubic metals, they gave up to 7% more in NiAl, and about twice as much in ReO₃.", "The mean free path isn't scaled to the converged plasma energy, and its convergence with the mesh for the Fermi surface wasn't checked. With an eighth of the points on the mesh for the Fermi surface, the resistivity comes out within 1%, and the wire's differs by 1%. The full mesh's density of states is within 3% of the converged one. The phonons' own mesh wasn't refined. The phonons were calculated directly at none of the wavevectors that would double the primitive cell, so an instability there could be missed."]}, "run_times": {"this_property": ["r²SCAN single point (8 atoms, 80 k-points): 4 s on 4 vCPUs (Intel Xeon).", "r²SCAN relaxation, 2 runs (8 atoms, 7 steps): 5 s (7×7×7 k-mesh) and 8 s (720 k-points) on 16 vCPUs.", "r²SCAN DFPT electron–phonon coupling with its ground state, Boltzmann resistivity and Eliashberg equations (8 atoms, 6×6×6 k-mesh, 3×3×3 q-mesh, 16×16×16 fine k- and q-mesh): 4.5 min on 60 vCPUs (AMD EPYC).", "Together these used 4.5 vCPU-hours."]}}